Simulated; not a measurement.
{"material": "amorphous SiO₂/largely crystalline HfO₂ with an oxide layer of 75% Sn and 25% La", "family": "dipole layers between amorphous silica and largely crystalline hafnia", "design": {"dopant": "Sn", "codopant": "La", "share": 25}, "added_cations_1e14_per_cm2": {"La": 1.81, "Sn": 5.44}, "method": "Learned potentials made this structure. NEP89 quenched the two films, and PET-MAD relaxed them, and then, with every mass set to 25 u, melted the middle of the stack at 5000 K, held it at 3200 K for 4.5 ps, cooled it to 1400 K in 9 ps and then to 100 K, and relaxed it. r²SCAN at 500 eV (PAW, Γ point, dipole correction) then relaxed it for up to 12 steps, towards 0.12 eV/Å. Atoms tagged 0 stayed where the potentials put them, and those tagged 2 moved as one body. The undoped stacks' and crystalline oxides' values were calculated beforehand in the DFT code, with the same PAW files. A threshold shift is the vacuum step of a blank, which is the same stack with a layer of HfO₂, less this stack's.", "check_against_measurements": "This method missed its check: for six elements, differences between mean shifts were 0.32 V off, where 0.25 was allowed and predicting no change gives 0.44. That supports a large change's direction, and not its size. The other quantities are unchecked. No measured shift was compared for Sn.", "limits": "There is no silicon channel, gate metal or fixed charge, and the layer was put at the interface by hand. The potentials have no explicit long-range electrostatics. PET-MAD's energies favour large dipoles more than r²SCAN's do, so it probably exaggerates differences between layers. The slab's free faces can set its gap. The melt's height is fixed by an assumed volume for each oxide, which the added thickness mostly repeats.", "note": "This is one small glass. Its step scatters from glass to glass by 0.6 to 1.2 V, depending on the layer, so only the mean of many is a prediction. A state's shares are as the DFT code divides it among the atoms, and another division would give other shares.", "zero_of_the_shifts": "The blank only adds HfO₂ to HfO₂, which should shift nothing, yet its vacuum step lies 0.26 ± 0.05 V from that of the stack with no layer, for an unknown cause. So the zero of these shifts is unsure by about that much, and those from the blank were mostly more negative than the measured ones. This layer's mean shift is negative from the blank and positive from the stack with no layer, so the calculation doesn't show which way it moves a threshold.", "threshold_shift_of_all_cells_V": {"mean": -0.218, "standard_error": 0.074, "cells": 124, "mean_from_the_stack_with_no_layer": 0.048}, "r2SCAN": {"vacuum_step_hafnia_less_silica_eV": -0.666, "slab_gap_eV": 1.8, "highest_filled_state_shares": {"O": 0.96, "Si": 0.0, "Hf": 0.03, "La": 0.0, "Sn": 0.01}, "lowest_empty_state_shares": {"O": 0.53, "Si": 0.02, "Hf": 0.06, "La": 0.0, "Sn": 0.4}, "threshold_shift_V": -1.188, "largest_force_left_eV_per_angstrom": 0.558, "dopants": {"La": {"effective_coordination_number": 4.74, "oxygen_bond_angstrom": 2.413, "share_of_its_oxygens_on_Si": 0.56, "share_of_its_oxygens_on_Hf": 0.67}, "Sn": {"effective_coordination_number": 5.12, "oxygen_bond_angstrom": 2.041, "share_of_its_oxygens_on_Si": 0.29, "share_of_its_oxygens_on_Hf": 0.71}}, "Si_O_Si_bridges": 39, "oxygens_on_one_Si": 18, "O_O_bonds": 0}, "structure_from_the_learned_potentials": {"cell_angstrom": [10.5, 10.5, 29.0], "elements": "O O O O O O O O O O Si O O Si O Si O Si Si Si O O Si O Si Si O O O O O O O O O Si Si Si Si O O O O Si Si Si Si O O O O O O Si O Si Si Si O Si Si O O O Si O O O O O O O Hf O O Hf O O O Hf Hf O Hf O Hf Hf Hf Hf O Hf O O Hf O O O Hf Hf Hf O O O O O O O O O O O O Hf Hf O Hf Hf O O O Hf O O Hf O O O O O Hf O O O O O O Hf O O Hf O O O O Hf La O Sn La O O Sn Sn Sn O O O O Sn O O O O O O Sn O O", "tags": "00000010100110011001011100111000000101111111001101010010101110101011111111121122221111221121212211222221111222121122121111112121212212212211222211111111111111111111111", "positions_angstrom": [[5.554, 1.892, 6.006], [6.562, 4.452, 5.498], [10.26, 9.547, 7.443], [0.335, 1.472, 8.562], [4.855, 10.169, 7.37], [3.696, 0.195, 5.03], [6.381, 9.332, 13.986], [0.95, 10.071, 5.116], [2.916, 8.432, 10.138], [6.982, 8.707, 7.471], [5.445, 3.518, 6.3], [1.965, 5.869, 12.407], [2.531, 1.076, 11.959], [2.313, 3.588, 5.934], [0.058, 5.784, 7.709], [3.48, 7.169, 9.293], [9.812, 2.813, 14.425], [0.138, 5.9, 6.094], [1.889, 1.726, 8.166], [9.659, 5.212, 16.682], [4.656, 7.613, 8.275], [2.363, 6.639, 8.243], [0.704, 2.314, 15.176], [8.079, 3.664, 9.258], [2.177, 0.62, 5.49], [10.296, 10.442, 8.772], [7.745, 9.919, 11.746], [0.465, 2.626, 11.042], [1.095, 8.616, 12.174], [8.821, 9.131, 5.413], [3.919, 3.954, 5.842], [5.776, 3.847, 7.89], [0.394, 7.495, 5.744], [2.238, 0.575, 7.098], [6.264, 9.827, 5.23], [7.473, 6.457, 11.044], [7.304, 8.705, 5.858], [2.069, 2.269, 10.976], [0.956, 6.229, 8.939], [3.608, 4.625, 14.673], [8.773, 10.285, 9.382], [6.527, 5.644, 9.95], [6.554, 6.877, 12.271], [2.454, 5.127, 11.109], [7.601, 5.665, 5.94], [6.919, 4.729, 8.694], [3.025, 1.315, 13.489], [8.38, 2.568, 12.184], [7.612, 5.646, 7.562], [3.68, 5.948, 10.355], [9.173, 5.46, 5.493], [4.485, 2.007, 13.54], [2.057, 3.175, 7.481], [10.387, 9.056, 5.9], [0.845, 9.977, 9.891], [5.102, 0.3, 5.886], [7.824, 9.633, 13.322], [5.566, 8.991, 8.236], [1.195, 5.006, 9.987], [1.347, 8.635, 10.624], [7.701, 9.374, 10.226], [7.103, 7.134, 5.403], [8.067, 7.791, 10.273], [1.957, 2.213, 5.067], [8.443, 2.211, 13.754], [1.336, 4.87, 5.584], [6.147, 9.511, 9.669], [8.805, 5.516, 11.438], [2.919, 3.604, 11.35], [0.462, 7.462, 9.846], [2.673, 1.765, 9.545], [0.418, 5.612, 15.706], [4.572, 7.949, 17.961], [6.558, 4.359, 18.447], [8.155, 7.045, 20.26], [1.255, 7.272, 22.438], [6.295, 5.247, 14.668], [8.504, 0.537, 14.024], [8.255, 5.906, 23.914], [10.005, 4.607, 23.543], [4.757, 2.022, 22.441], [4.757, 5.903, 23.91], [10.13, 5.654, 19.898], [8.255, 1.758, 20.316], [9.651, 9.776, 15.649], [8.361, 8.246, 18.256], [6.503, 9.855, 23.54], [6.508, 4.61, 23.541], [0.982, 1.935, 20.282], [6.497, 0.459, 19.784], [6.504, 8.383, 22.148], [2.651, 6.917, 18.174], [1.254, 2.021, 22.442], [4.724, 8.707, 16.025], [1.254, 8.712, 23.963], [8.253, 0.654, 23.917], [2.638, 5.348, 16.177], [1.386, 2.962, 18.528], [10.003, 9.857, 23.541], [3.006, 3.132, 22.156], [10.005, 3.133, 22.155], [8.252, 8.712, 23.96], [4.758, 3.463, 23.967], [8.327, 9.815, 19.542], [1.336, 4.459, 20.042], [4.719, 7.045, 20.084], [5.041, 1.792, 20.266], [4.752, 0.653, 23.913], [10.005, 8.382, 22.151], [3.005, 8.384, 22.151], [0.688, 8.616, 15.25], [8.254, 7.271, 22.436], [2.595, 9.079, 15.594], [4.689, 6.201, 16.71], [4.754, 7.271, 22.436], [3.006, 4.607, 23.543], [9.92, 1.9, 18.225], [1.256, 5.902, 23.911], [6.567, 7.004, 18.148], [6.496, 5.771, 19.892], [4.675, 4.479, 20.006], [1.346, 7.012, 20.358], [6.609, 5.359, 16.674], [2.715, 9.274, 17.577], [8.256, 3.464, 23.967], [2.753, 7.153, 15.032], [10.002, 5.854, 21.955], [0.897, 9.725, 20.015], [8.255, 2.02, 22.443], [10.38, 4.679, 18.065], [1.254, 3.46, 23.97], [2.997, 0.605, 21.956], [8.444, 4.498, 19.94], [3.005, 5.856, 21.956], [10.001, 0.604, 21.958], [2.988, 5.633, 19.81], [4.754, 8.711, 23.964], [6.502, 0.605, 21.956], [4.736, 2.966, 18.565], [5.614, 9.519, 18.708], [1.252, 0.652, 23.915], [6.507, 5.855, 21.953], [6.508, 3.134, 22.154], [3.003, 9.858, 23.541], [5.076, 7.076, 14.0], [2.978, 4.432, 18.026], [9.276, 3.648, 10.834], [0.334, 6.993, 13.554], [8.522, 6.423, 16.612], [10.107, 9.325, 17.56], [1.196, 8.394, 18.663], [8.253, 3.024, 18.53], [6.031, 10.391, 15.859], [5.343, 3.492, 16.579], [10.075, 7.159, 18.563], [6.661, 1.757, 18.233], [8.463, 4.007, 16.655], [9.997, 0.584, 19.855], [8.948, 8.629, 13.915], [3.074, 1.954, 18.31], [0.404, 0.804, 15.661], [3.136, 10.41, 14.271], [7.785, 9.345, 16.556], [1.878, 2.288, 14.071], [5.269, 3.436, 14.617], [7.079, 2.608, 14.462], [1.293, 3.241, 16.363]]}, "structure_after_r2SCAN": {"cell_angstrom": [10.5, 10.5, 29.0], "elements": "O O O O O O O O O O Si O O Si O Si O Si Si Si O O Si O Si Si O O O O O O O O O Si Si Si Si O O O O Si Si Si Si O O O O O O Si O Si Si Si O Si Si O O O Si O O O O O O O Hf O O Hf O O O Hf Hf O Hf O Hf Hf Hf Hf O Hf O O Hf O O O Hf Hf Hf O O O O O O O O O O O O Hf Hf O Hf Hf O O O Hf O O Hf O O O O O Hf O O O O O O Hf O O Hf O O O O Hf La O Sn La O O Sn Sn Sn O O O O Sn O O O O O O Sn O O", "tags": "00000010100110011001011100111000000101111111001101010010101110101011111111121122221111221121212211222221111222121122121111112121212212212211222211111111111111111111111", "positions_angstrom": [[5.554, 1.892, 6.006], [6.562, 4.452, 5.498], [10.26, 9.547, 7.443], [0.335, 1.472, 8.562], [4.855, 10.169, 7.37], [3.696, 0.195, 5.03], [6.379, 9.957, 14.301], [0.95, 10.071, 5.116], [2.918, 8.321, 10.213], [6.982, 8.707, 7.471], [5.445, 3.518, 6.3], [2.193, 5.959, 12.387], [2.428, 0.979, 11.851], [2.313, 3.588, 5.934], [0.058, 5.784, 7.709], [3.502, 7.123, 9.282], [9.848, 2.833, 14.365], [0.138, 5.9, 6.094], [1.889, 1.726, 8.166], [9.571, 5.072, 16.5], [4.656, 7.613, 8.275], [2.363, 6.628, 8.248], [0.731, 2.244, 15.048], [8.081, 3.671, 9.259], [2.177, 0.62, 5.49], [10.296, 10.442, 8.772], [7.532, 9.944, 11.842], [0.429, 2.65, 11.017], [1.011, 8.577, 12.132], [8.821, 9.131, 5.413], [3.919, 3.954, 5.842], [5.776, 3.847, 7.89], [0.394, 7.495, 5.744], [2.238, 0.575, 7.098], [6.264, 9.827, 5.23], [7.434, 6.467, 11.081], [7.304, 8.705, 5.858], [2.022, 2.258, 10.95], [0.95, 6.241, 8.93], [3.549, 4.546, 14.465], [8.808, 10.264, 9.494], [6.544, 5.656, 9.949], [6.419, 6.837, 12.255], [2.49, 5.109, 11.076], [7.601, 5.665, 5.94], [6.919, 4.729, 8.694], [2.998, 1.183, 13.346], [8.33, 2.613, 12.189], [7.612, 5.646, 7.562], [3.744, 5.853, 10.288], [9.173, 5.46, 5.493], [4.457, 1.873, 13.322], [2.057, 3.175, 7.481], [10.387, 9.056, 5.9], [0.915, 9.974, 9.834], [5.102, 0.3, 5.886], [7.745, 9.808, 13.431], [5.566, 8.991, 8.236], [1.188, 5.058, 10.035], [1.337, 8.624, 10.585], [7.667, 9.396, 10.309], [7.103, 7.134, 5.403], [8.069, 7.821, 10.402], [1.957, 2.213, 5.067], [8.459, 2.215, 13.744], [1.336, 4.87, 5.584], [6.143, 9.494, 9.676], [8.782, 5.539, 11.512], [2.873, 3.583, 11.394], [0.427, 7.483, 9.802], [2.686, 1.815, 9.532], [0.325, 5.522, 15.544], [4.444, 7.656, 17.826], [6.433, 4.021, 18.194], [8.034, 6.879, 20.059], [1.112, 7.153, 22.227], [6.161, 5.076, 14.502], [8.72, 0.576, 13.97], [8.112, 5.788, 23.703], [9.862, 4.488, 23.332], [4.615, 1.904, 22.23], [4.615, 5.785, 23.699], [10.024, 5.452, 19.721], [8.012, 1.618, 19.98], [9.69, 9.732, 15.581], [8.316, 7.984, 18.189], [6.36, 9.737, 23.329], [6.365, 4.492, 23.33], [0.797, 1.784, 20.066], [6.407, 0.268, 19.62], [6.361, 8.264, 21.937], [2.5, 6.686, 17.968], [1.112, 1.902, 22.231], [4.71, 8.694, 15.943], [1.111, 8.593, 23.752], [8.11, 0.535, 23.706], [2.534, 5.166, 16.042], [1.242, 2.802, 18.351], [9.86, 9.739, 23.33], [2.863, 3.014, 21.946], [9.863, 3.014, 21.944], [8.109, 8.594, 23.749], [4.616, 3.345, 23.756], [8.224, 9.623, 19.426], [1.216, 4.292, 19.88], [4.558, 6.95, 19.835], [5.03, 1.658, 19.917], [4.609, 0.535, 23.702], [9.862, 8.264, 21.94], [2.862, 8.266, 21.94], [0.658, 8.559, 15.094], [8.112, 7.152, 22.225], [2.581, 8.986, 15.507], [4.58, 5.992, 16.611], [4.611, 7.153, 22.225], [2.864, 4.488, 23.332], [9.792, 1.7, 17.984], [1.113, 5.784, 23.7], [6.488, 6.761, 17.994], [6.432, 5.479, 19.698], [4.603, 4.371, 19.812], [1.244, 6.854, 20.154], [6.525, 5.203, 16.472], [2.694, 9.071, 17.505], [8.113, 3.345, 23.756], [2.685, 7.054, 15.006], [9.86, 5.736, 21.744], [0.81, 9.542, 19.908], [8.113, 1.902, 22.232], [10.279, 4.491, 17.868], [1.112, 3.342, 23.76], [2.855, 0.487, 21.745], [8.302, 4.34, 19.663], [2.862, 5.737, 21.746], [9.858, 0.486, 21.747], [2.867, 5.467, 19.668], [4.612, 8.593, 23.753], [6.36, 0.487, 21.746], [4.488, 2.848, 18.316], [5.613, 9.389, 18.3], [1.109, 0.534, 23.704], [6.364, 5.737, 21.742], [6.365, 3.015, 21.943], [2.861, 9.74, 23.33], [4.538, 6.564, 13.529], [2.876, 4.24, 17.917], [9.239, 3.668, 10.841], [0.19, 6.957, 13.421], [8.418, 6.266, 16.47], [10.103, 9.19, 17.49], [1.134, 8.231, 18.542], [8.124, 2.8, 18.233], [6.129, 10.094, 16.325], [5.084, 3.203, 16.378], [10.014, 6.956, 18.385], [6.615, 1.211, 17.645], [8.365, 3.868, 16.446], [9.9, 0.366, 19.643], [8.762, 8.638, 13.934], [2.886, 1.738, 18.112], [0.472, 0.75, 15.602], [3.082, 10.296, 14.154], [7.851, 9.19, 16.54], [1.907, 2.2, 13.962], [5.213, 3.256, 14.436], [7.06, 2.468, 14.461], [1.314, 3.207, 16.205]]}, "run_times": ["melt and quench of 2 cells with the learned potential PET-MAD, 64 runs (167 atoms): 2,199 to 6,487 s each on 4 vCPUs (AMD EPYC, Intel Xeon).", "r²SCAN relaxation, 127 runs (167 atoms): 126 to 1,233 s each on 16 vCPUs (AMD EPYC, Intel Xeon).", "HSE06 single point, 4 runs (167 atoms): 661 to 1,401 s each on 16 vCPUs (AMD EPYC, Intel Xeon)."]}